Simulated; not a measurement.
{"formula": "Hf2Pd3Cu4", "space_group": "C2/m", "property": "electric field gradients and quadrupole couplings", "method": {"name": "r²SCAN", "program": "our DFT code", "known_error": "In our tests on 74 crystals, 83 quadrupole couplings of various elements lay typically 10% from the measured ones, and within 25% four times in five, though small ones can be far off."}, "notes": ["The gradients are for atoms at rest. Vzz is the tensor's principal value of largest size. A coupling is the size of eQVzz/h, for the isotope's tabulated quadrupole moment Q (Stone, IAEA, INDC(NDS)-0833, 2021). A site's number counts its element's sites in the structure's order.", "Spin–orbit coupling is left out, which can move the gradients at and beside Hf. In our tests it moved some heavy elements' by next to nothing, and Bi's in Bi₂Se₃ by over half."], "caution": "Some of these results are doubtful; see the notes after them.", "structure": {"cell": {"a": 8.872, "b": 3.819, "c": 8.316, "beta": 110.81}, "sites": [["Hf", "4i", 0.3325, 0, 0.773], ["Pd", "2a", 0, 0, 0], ["Pd", "4i", 0.3352, 0, 0.437], ["Cu", "4i", 0.0044, 0, 0.6682], ["Cu", "4i", 0.3332, 0, 0.1075]], "relaxed_in": "r²SCAN", "starting_structure": "a calculated one from the Alexandria database"}, "values": {"sites": {"Hf": {"Vzz_1e21_V_per_m2": 9.74, "asymmetry": 0.12, "isotope": "177Hf", "quadrupole_coupling_size_MHz": 794, "highest_NQR_line_MHz": 170}, "Pd1": {"Vzz_1e21_V_per_m2": -11.9, "asymmetry": 0.71, "isotope": "105Pd", "quadrupole_coupling_size_MHz": 190, "highest_NQR_line_MHz": 52.7}, "Pd2": {"Vzz_1e21_V_per_m2": -7.62, "asymmetry": 0.17, "isotope": "105Pd", "quadrupole_coupling_size_MHz": 122, "highest_NQR_line_MHz": 36.3}, "Cu1": {"Vzz_1e21_V_per_m2": 1.12, "asymmetry": 0.22, "Vzz_axis": "along its bonds to Hf and Pd", "isotope": "63Cu", "quadrupole_coupling_size_MHz": 5.95, "highest_NQR_line_MHz": 3.0}, "Cu2": {"Vzz_1e21_V_per_m2": -2.01, "asymmetry": 0.09, "Vzz_axis": "at 76° to its shortest bond (to Cu)", "isotope": "63Cu", "quadrupole_coupling_size_MHz": 10.7, "highest_NQR_line_MHz": 5.36}}}, "ground_state": {"method": "r²SCAN", "program": "our DFT code", "energy_above_hull_meV_per_atom": 88, "magnetic_order": "none"}, "notes_on_the_results": {"notes": ["By Löwdin's projections, Cu1's d orbitals hold 9.72 electrons, and dxy + dx²−y² − (dxz + dyz)/2 − dz² is +0.03, with z along the axis of Vzz; Cu2's d orbitals hold 9.69 electrons, and dxy + dx²−y² − (dxz + dyz)/2 − dz² is +0.01, with z along the axis of Vzz. These counts move charge from anions to cations, so they compare only between sites with like neighbours, and to about 0.03 electron. A positive imbalance makes Vzz more positive, but uneven p orbitals, which aren't counted, often outweigh it.", "The gradient at Pd1 and Pd2 is what is left of large parts that cancel. In our repeats of gradients over 0.3 × 10²¹ V/m² that passed our other checks, our DFT code's and VASP's sizes differed by over a quarter at 3 of 36 sites of Pd and 12 of 55 of Pt.", "At Hf, Pd1 and Pd2, a coarser mesh of k-points may change the gradient by up to a quarter, or by 0.04 × 10²¹ V/m² where it is small."]}, "run_times": {"this_property": ["Our DFT code, r²SCAN single point with electric field gradients, 2 runs (9 atoms): 30 s (1,512 k-points) and 56 s (3,388 k-points) on 16 vCPUs (AMD EPYC).", "Our DFT code, r²SCAN single point (9 atoms, 675 k-points): 24 s on 16 vCPUs (AMD EPYC).", "Together these used 29 vCPU-minutes."]}}